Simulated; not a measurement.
{"formula": "CuInO2", "space_group": "R-3m", "property": "vacancy", "of": {"defect": "O vacancy", "charge": 0}, "method": {"name": "r²SCAN supercell, relaxed in a fixed cell", "program": "dft", "known_error": "In 25 pure metals the vacancy's energy was 0.3 eV from the measured one on average and up to 1.1 eV off, and O's in twelve oxides 0.8 eV and up to 1.9; no alloy or metallic compound was checked, and of magnetic compounds only two oxides, whose O vacancies were 0.3 and 0.9 eV too high."}, "notes": ["It is in a supercell of 72 atoms that repeats every 10.1 Å.", "In the compound the chemical potential of O is at most its element's, and wherever it is lower, the vacancy costs less by as much.", "Only the neutral defect was calculated, though in a crystal with a gap a charged one may cost less.", "The remaining notes are on the crystal's structure and ground state.", "r²SCAN binds monovalent Cu in oxides too weakly against divalent Cu and the metal, by about 0.1 eV for each Cu atom in our test against measurement. So it makes Cu₂O unstable against CuO and Cu, though the real one is stable.", "r²SCAN puts Cu's and Ag's filled d levels too high, so such a compound's gap is typically 0.8 to 1.5 eV too narrow, and can close."], "values": {"formation_energy_with_its_atom_put_in_its_element_eV": 4.16, "the_same_with_no_atom_moved_eV": 4.57, "element_as": "O₂ molecules", "change_of_net_moment_muB": 0.0}, "structure": {"cell": {"a": 3.307, "c": 17.318}, "sites": [["Cu", "3a", 0, 0, 0], ["In", "3b", 0, 0, 0.5], ["O", "6c", 0, 0, 0.1056]], "relaxed_in": "r²SCAN", "starting_structure": "a measured one from the Crystallography Open Database"}, "ground_state": {"method": "r²SCAN", "program": "dft", "energy_above_hull_meV_per_atom": 21, "magnetic_order": "none"}, "notes_on_the_results": {"notes": ["Relaxing moves the nearest atoms: 1 Cu by 0.40 Å inwards; 3 In by 0.10 Å inwards on average. The distances that shorten by 0.4 Å or more, to under 3.6 Å, are 3 Cu–In from 3.46 to 3.00 Å.", "The crystal's gap in r²SCAN is 0.68 eV, and the vacancy leaves no level deep in it, and no free electrons or holes. Its filled levels lie in the valence band or near it, so any electrons that it frees lie that low, which doesn't rule out a deep donor.", "A learned potential (PET-OMat) gave DFT its first guess, and found no other low minimum by pushing the atoms around this vacancy. From the undistorted crystal, DFT reached the same energy."]}, "run_times": {"this_property": ["The learned potential PET-OMat, relaxations of a supercell with a vacancy (71 atoms, 1 defect position): 37 s on 16 vCPUs (AMD EPYC).", "r²SCAN relaxation in a fixed cell, 3 runs (12 k-points): from 43 s (71 atoms, 4 steps) to 65 s (71 atoms, 5 steps) on 16 vCPUs (AMD EPYC), summing to 2.7 min.", "r²SCAN single point, 6 runs (71 atoms): from 41 s (12 k-points) to 2.6 min (48 k-points) on 16 vCPUs (AMD EPYC), summing to 7.8 min.", "r²SCAN single point, 2 runs (4 atoms): 8 s (216 k-points) and 20 s (864 k-points) on 4 vCPUs (AMD EPYC).", "Together these used 3.0 vCPU-hours.", "Its runs, timed or not, include those on the perfect crystal, but not any shared ones behind its element's energy."]}}